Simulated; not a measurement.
{"material": "amorphous Ge₄₇Se₃₁Te₂₂", "nominal_atomic_percent": {"Ge": 47.0, "Se": 31.0, "Te": 22.0}, "how_its_cells_were_made": "A learned potential (a NEP) cooled 6 melts of about 100 atoms (starting temperature 1200 K) at 0.7 K/ps, under 0.3 GPa, and another, PET-MAD, annealed them. VASP, in r²SCAN+rVV10 without spin, then relaxed each glass's atoms and volume at 0 K. The melts were cooled under a load, which was chosen to bring six trial glasses near their measured densities. So fast a quench leaves more disorder than a real glass has, and the composition may really crystallise or unmix.", "cell": "Number 5 of 6. One cell's values scatter about the glass's.", "atoms_in_the_cell": {"Ge": 47, "Se": 31, "Te": 22}, "structure": {"method": "A learned potential's quench, last relaxed in r²SCAN+rVV10 by our DFT code.", "cubic_cell_side_angstrom": 14.267, "positions_angstrom": {"Ge": [[9.82, 2.88, 0.26], [8.29, 5.84, 0.37], [3.24, 3.78, 13.99], [5.65, 0.75, 8.99], [8.65, 11.25, 7.48], [2.13, 5.13, 4.24], [6.46, 8.13, 6.6], [10.9, 8.55, 1.84], [4.58, 4.93, 8.99], [12.05, 8.88, 9.9], [9.21, 2.27, 3.78], [2.59, 13.53, 6.9], [3.28, 7.17, 12.26], [14.13, 11.73, 9.69], [13.24, 2.75, 3.69], [11.35, 14.0, 6.73], [10.77, 1.42, 10.65], [4.07, 14.16, 0.48], [14.11, 5.9, 11.43], [10.51, 0.2, 2.85], [7.15, 11.96, 0.59], [5.87, 8.71, 8.95], [6.94, 4.67, 7.98], [12.48, 11.57, 12.8], [2.17, 1.69, 3.56], [5.92, 11.31, 3.92], [9.14, 0.8, 7.61], [3.83, 12.61, 2.53], [2.77, 8.46, 5.75], [10.16, 6.21, 10.88], [2.11, 0.84, 10.97], [10.8, 12.24, 1.49], [4.7, 1.85, 3.24], [1.06, 4.48, 0.87], [10.0, 8.94, 13.75], [6.11, 3.21, 6.06], [14.25, 14.14, 10.09], [13.32, 7.88, 2.77], [11.63, 11.36, 9.9], [2.95, 7.35, 2.12], [10.85, 5.75, 3.83], [2.2, 3.22, 11.73], [12.44, 6.07, 8.04], [3.13, 11.59, 12.58], [7.75, 3.97, 11.45], [2.99, 10.26, 7.4], [4.13, 9.26, 0.86]], "Se": [[12.28, 13.97, 4.43], [10.17, 3.91, 5.26], [1.11, 3.05, 5.28], [3.59, 9.31, 9.47], [7.9, 6.26, 6.47], [6.37, 9.92, 1.73], [5.69, 13.05, 13.29], [7.28, 1.43, 4.9], [10.5, 5.03, 13.77], [7.85, 13.25, 6.57], [14.0, 7.76, 9.09], [9.07, 7.0, 2.6], [13.05, 11.76, 0.92], [12.14, 4.78, 10.29], [8.15, 3.28, 1.91], [0.51, 1.96, 1.86], [4.89, 2.17, 0.67], [0.81, 11.28, 7.48], [3.71, 13.69, 9.93], [10.41, 7.62, 8.65], [11.63, 1.63, 1.18], [2.58, 11.16, 0.85], [10.05, 10.54, 2.94], [8.85, 3.82, 9.2], [4.52, 11.92, 6.75], [9.5, 13.82, 9.69], [11.72, 8.0, 12.26], [4.93, 8.14, 4.77], [7.99, 7.89, 13.25], [1.8, 4.89, 10.1], [4.6, 9.29, 12.8]], "Te": [[11.3, 11.27, 7.22], [4.93, 5.71, 13.91], [0.6, 10.42, 11.86], [14.08, 3.49, 12.98], [1.78, 14.16, 13.43], [12.66, 0.03, 12.2], [13.49, 0.94, 7.84], [1.99, 6.22, 6.7], [12.9, 5.17, 2.26], [7.39, 13.44, 2.67], [5.3, 2.9, 10.72], [7.63, 10.49, 9.76], [1.59, 9.31, 3.63], [4.08, 1.82, 7.02], [8.75, 1.51, 12.57], [11.96, 7.69, 5.15], [9.47, 11.64, 13.37], [6.02, 6.67, 10.54], [4.91, 4.44, 3.97], [8.11, 9.73, 5.43], [1.24, 7.38, 0.04], [1.74, 13.4, 4.1]]}}, "density": {"method": "The volume that VASP's r²SCAN+rVV10 gave after the learned potential's quench.", "known_error": "It was about 4% under the measured density in 32 chalcogenide glasses and films.", "g_per_cm3": 4.96}, "thermal_conductivity": {"method": "Calculated by the harmonic theory of Allen and Feldman, in r²SCAN+rVV10 without spin, by our plane-wave PAW DFT code. That relaxed the cell's atoms again at its volume, to 0.003 eV/Å, and found its force constants by perturbation theory, at 300 eV and Γ. They were interpolated to 4×4×4 wavevectors. The long-ranged forces of the Born charges are left out in this cell, where the filled and empty levels at that k-point, which may be a defect's, lie within 0.5 eV, and the levels there are smeared by 0.05 eV. A mode's diffusivity sums its couplings to the others by the heat flux, and we gave that sum's delta function a Gaussian's standard deviation of 0.37 meV, which is four spacings of the lower half of the modes. The modes have Bose–Einstein statistics, and the structure is frozen at every temperature. Anharmonicity, the long free paths of sound waves, any electrons' heat and a film's interfaces are left out.", "known_error": "It usually reads low, and it failed its check on changes. For about 35 chalcogenide glasses and films at room temperature, it gave a median of about 0.75 of the measured value, and 0.6 to 1.15 for eight in ten. Most bulk selenides read about 0.7, as did Ge₂Sb₂Te₅, the best-measured film, while one laboratory's films and two Te-rich glasses mostly read high. It followed the changes among bulk Ge–Ga–Se glasses, but among like tellurides it did worse than assuming none. Other temperatures are unchecked, and many such glasses soften or crystallise below 600 K.", "at_300_k_w_per_m_k": 0.166, "along_x_y_and_z_at_300_k_w_per_m_k": [0.152, 0.184, 0.162], "by_temperature_w_per_m_k": {"100 K": 0.152, "150 K": 0.16, "200 K": 0.163, "250 K": 0.165, "300 K": 0.166, "400 K": 0.167, "500 K": 0.167, "600 K": 0.168}}, "run_times": ["r²SCAN+rVV10 relaxation, perturbation theory and Allen–Feldman sums in our DFT code (100 atoms): 842 s on 16 vCPUs (AMD EPYC)."]}